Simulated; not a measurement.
{"formula": "UPSe", "space_group": "P4/nmm", "property": "band gap", "method": {"name": "HSE06, without phonons or spin–orbit coupling", "program": "dft", "known_error": "In our tests HSE06 left no gap in two magnets that are measured to have one of about 1 eV or more."}, "notes": ["The calculation keeps the crystal's symmetry, so it could miss a gap that needs orbitals or charges to order, or atoms to pair.", "The remaining notes are on the crystal's structure and ground state.", "A partly filled 5f shell has several states in r²SCAN, and a calculation can end in one that is up to 0.1 eV per atom above the lowest, with another gap and another ranking of the magnetic orders. In our tests, r²SCAN's volumes for metals with moments on uranium ran from 4% too small to 7% too large.", "DFT can miss strong correlation in the 5f bands of uranium, so the real states at the Fermi level may be quite different.", "r²SCAN can give a metal moments that are too large, or that the real one lacks, and can choose the wrong order."], "caution": "Some of these results are doubtful; see the notes after them.", "structure": {"origin_choice": 2, "cell": {"a": 3.898, "c": 8.596}, "sites": [["U", "2c", 0.25, 0.25, 0.2552], ["P", "2a", 0.75, 0.25, 0], ["Se", "2c", 0.25, 0.25, 0.6297]], "relaxed_in": "r²SCAN", "starting_structure": "a measured one from the Crystallography Open Database"}, "values": {"band_gap_eV": 0.0}, "ground_state": {"method": "r²SCAN", "program": "dft", "energy_above_hull_meV_per_atom": 0, "band_gap_eV": 0.0, "band_gap_with_spin_orbit_eV": 0.0, "magnetic_order": "ferromagnetic", "kind_of_order_is_decided_in_this_method": false}, "notes_on_the_results": {"notes": ["Neither spin has a gap at the Fermi level in HSE06.", "HSE06's state is the lower of two that were found with the d or f orbitals filled differently, by 6 meV per atom.", "The remaining notes are on the crystal's structure and ground state.", "The ground state's moments on uranium are the spins alone, without the orbital moments that spin–orbit coupling brings. The real moments on uranium, and their order, may be quite different, and in many such metals they vanish.", "The magnetic order is undecided, since the lowest states are too close to rank with confidence."]}, "run_times": {"this_property": ["HSE06 single point with band energies, 3 runs (6 atoms, 128 k-points, bands at 10 k-points, spin-polarised): 3.3 to 5.2 min each on 16 vCPUs (AMD EPYC), summing to 12 min.", "PBEsol+U single point, 3 runs (6 atoms, 18 k-points, spin-polarised): 6 to 9 s each on 4 vCPUs, summing to 21 s.", "PBEsol+U search for the lowest filling of the orbitals (6 atoms, 18 k-points, spin-polarised, light settings): 9 s on 4 vCPUs (Intel Xeon).", "HSE06 single point with band energies, with its SCF unconverged, 2 runs (6 atoms, 128 k-points, bands at 10 k-points, spin-polarised): 39 to 82 s each on 16 vCPUs (AMD EPYC).", "Together these used 3.7 vCPU-hours."]}}